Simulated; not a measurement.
{"formula": "Co2RhGa3", "space_group": "P4/mmm", "property": "optical response and colour of a metal", "method": {"name": "r²SCAN", "program": "dft", "known_error": "In our tests on 21 metals, its reflectance near 633 nm missed the measured one by 4 percentage points in the median, but by 19 to 28 in copper, TiN and AuAl₂, and in an earlier test by 38 in VN."}, "notes": ["The spectrum is that of independent particles, without local fields or spin–orbit coupling. The free electrons' damping isn't calculated, but taken as 0.1 eV. The transitions between bands are smeared by 0.1 eV, and their lifetimes, which would smooth peaks and dips, are left out.", "A reflectance is a flat surface's at normal incidence, and the colour is that of its mirror reflection in daylight. They and ε are means over polarisations. The film is free-standing and has that mean ε, and the sunlight is AM1.5G. The sphere is far smaller than the wavelength, and a value for a range is a mean over photon energy.", "These are the figures of the magnetic order that is given, and can change much with that order. The plasma energy and colour can be far off if the moments are false.", "The lowest plasmon is taken as the first energy at which ε₁ rises through zero with an ε₂ under 2, or under 5 if that zero is sharp. The strongest peak of energy loss can lie far higher. Over 8 eV ε₁ often grazes zero, so the plasmon can be many eV wide, and another zero could have counted. Its energy hasn't been tested against measurement.", "The remaining notes are on the crystal's structure and ground state.", "r²SCAN puts the magnetic metals Cr, Fe and Co too low in energy beside many of their compounds, so one that has been made can seem unstable, most of all where that element is among its competing phases.", "r²SCAN can give a metal moments that are too large, or that the real one lacks, and can choose the wrong order."], "values": {"unscreened_plasma_energy_of_free_electrons_eV": 4.26, "least_unscreened_plasma_energy_over_polarisations_eV": 3.03, "polarisation_of_plasmon_and_onset": "across c", "lowest_plasmon_eV": 19.61, "interband_onset_eV": null, "reflectance_percent": {"450 nm": 41, "550 nm": 49, "633 nm": 51, "650 nm": 51}, "permittivity_at_633_nm": {"ε1": 1.5, "ε2": 19}, "interband_ε2": {"0.5 eV": 38, "0.75 eV": 35, "1 eV": 23, "1.25 eV": 22, "1.5 eV": 18, "2 eV": 18, "3 eV": 12, "5 eV": 7.5}, "colour_CIELAB": {"L*": 75, "a*": 0, "b*": 7, "C*": 7}, "sunlight_absorbed_by_an_opaque_piece_percent": 47, "daylight_through_a_10_nm_film_percent": 29, "width_of_hyperbolic_range_eV": 0.0, "absorption_of_a_small_sphere_in_water_um2_per_um3": {"400 to 700 nm": 17, "700 to 1350 nm": 6.5}, "mean_interband_ε2_from_800_to_2500_nm": 27}, "structure": {"cell": {"a": 2.934, "c": 8.57}, "sites": [["Co", "2g", 0, 0, 0.3392], ["Rh", "1a", 0, 0, 0], ["Ga", "1d", 0.5, 0.5, 0.5], ["Ga", "2h", 0.5, 0.5, 0.1805]], "relaxed_in": "r²SCAN", "starting_structure": "a calculated one from the Alexandria database"}, "ground_state": {"method": "r²SCAN", "program": "dft", "energy_above_hull_meV_per_atom": 5, "magnetic_order": "antiferromagnetic"}, "notes_on_the_results": {"notes": ["The free electrons' plasma energy is 4.26 eV (4.8 across c and 3.0 along c). The plasmon is given for light polarised across c, where the crystal conducts best. That polarisation's ε₁ first rises through zero at 1.58 eV, but with an ε₂ of 16 that is too damped to count as a plasmon. The lowest zero that is sharp, or has little loss, is the plasmon at 19.61 eV.", "Up to 8 eV, the mean ε₂ of the transitions between bands has a local peak of 14 at 6.9 eV. For light polarised across c, the ε₂ of the transitions between bands is already over 1 at 0.3 eV, the lowest energy that is looked at, so no onset is given. A clear window, in which it stays under 1 just above the plasmon, is looked for only where the plasmon lies under 5 eV.", "Between 0.5 and 5 eV, a small sphere of it in water absorbs with its most prominent peak at 4.04 eV, where its cross-section for each volume is 35 μm² per μm³ and ε is 2.3 + 7.6i for the polarisation that absorbs most. The sphere's plasmon needs ε₁ near −3.5 and a small ε₂.", "From 0.77 eV to 1.57 eV, ε₁ is negative for one polarisation and positive for another, and that is the widest of several such stretches. But to count as hyperbolic it has to be larger in size than ε₂ in both, and no such range is 0.05 eV wide. Within that stretch it comes nearest at 1.13 eV, where ε is −7.8 + 23i across c and 8.3 + 25i along c."]}, "run_times": {"this_property": ["r²SCAN single point with independent-particle optics (6 atoms, 1,152 k-points, 86 bands, k·p interpolation between the k-points, spin-polarised): 2.7 min on 4 vCPUs (AMD EPYC)."]}}